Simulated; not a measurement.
{"formula": "ZnSn0.5Si0.5P2", "space_group": "I-42d", "property": "random alloy", "of": {"alloy": "ZnSn1-xSixP2", "x": 0.5}, "method": {"name": "r²SCAN on a special quasirandom cell of 128 atoms, at 0 K and without the entropy of mixing; the gap is HSE06's without spin–orbit coupling, self-consistent on one k-point, plus what a dense mesh adds in the end members, and with degenerate band edges averaged", "program": "The DFT code, and icet 4.0 for the arrangement", "known_error": "In our tests on 14 alloys of tetrahedral semiconductors, the gap (with spin–orbit coupling, where that was calculated) was on average 0.2 eV narrower than the measured one (mostly at low temperature); and outside the nitrides the bowing was on average 0.1 eV off, and usually too small."}, "notes": ["The distances are means over each shared site's 4 nearest atoms.", "The formation energy is relative to hcp Zn, diamond Si, grey Sn and black P (measured enthalpies usually start from red P or else from white P, which lies higher).", "Our list of phases has no other structure of this formula, so none was compared.", "Coordinates of k are in the reciprocal axes of the conventional cell."], "caution": "Some of these results are doubtful; see the notes after them.", "values": {"band_gap_eV": 1.95, "band_gap_with_spin_orbit_eV": 1.94, "gap_type": null, "valence_top_at": "Γ", "conduction_bottom_at": "near k = (0.07, 0, 1)", "least_direct_gap_eV": 1.97, "bowing_at_this_x_eV": 0.44, "end_members_gaps_in_this_structure_eV": {"ZnSnP2": 1.68, "ZnSiP2": 1.98}, "mixing_energy_meV_per_atom": 18.3, "interaction_parameter_eV_per_shared_site": 0.293, "formation_energy_eV_per_atom": -0.321, "density_g_per_cm3": 4.02, "volume_Å3_per_atom": 20.71, "volume_above_vegards_law_percent": 0.0, "mean_nearest_neighbour_distances_Å": {"Sn–P": 2.5, "Si–P": 2.28}}, "structure": {"cell": {"a": 5.511, "c": 10.911}, "sites": [["Zn", "4a", 0, 0, 0], [{"Sn": 0.5, "Si": 0.5}, "4b", 0, 0, 0.5], ["P", "8d", 0.2475, 0.25, 0.125]], "relaxed_in": "r²SCAN", "starting_structure": "one between the relaxed ZnSnP2 and ZnSiP2, both begun in the structure of ZnSnP2, which is a calculated one from the Materials Project"}, "ground_state": {"method": "r²SCAN", "program": "dft", "energy_above_hull_meV_per_atom": 18}, "notes_on_the_results": {"notes": ["The direct and indirect gaps are too close to tell which is the smaller.", "The bowing is of the gap from Γ to near k = (0.07, 0, 1), which is 1.99 eV in ZnSnP2 and 2.13 in ZnSiP2.", "The structure is the supercell's average, in ZnSnP2's symmetry, and the atoms lie up to 0.22 Å from its sites. A learned potential took the relaxation's first steps, and DFT finished it."]}, "run_times": {"this_property": ["r²SCAN single point, 8 runs (8 atoms): from 5 s (32 k-points) to 12 s (128 k-points) on 4 vCPUs, summing to 70 s.", "r²SCAN relaxation, 3 runs (8 atoms): from 7 s (36 k-points, 5 steps) to 11 s (75 k-points, 5 steps) on 4 vCPUs, summing to 26 s.", "r²SCAN relaxation (128 atoms, 2×2×2 k-mesh, 5 steps): 2.4 min on 16 vCPUs (AMD EPYC).", "r²SCAN single point with band energies, 6 runs (8 atoms): from 6 s (16 k-points, bands at 5 k-points) to 11 s (75 k-points, bands at 16 k-points) on 4 vCPUs, summing to 54 s.", "r²SCAN single point with band energies (128 atoms, 1 k-point, bands at 9 k-points): 86 s on 16 vCPUs (AMD EPYC).", "r²SCAN+SOC single point with band energies, 3 runs (8 atoms): from 11 s (32 k-points, bands at 9 k-points) to 21 s (16 k-points, bands at 5 k-points) on 4 vCPUs, summing to 47 s.", "The learned potential PET-MAD, first guess at the structure, which DFT may not use (8 atoms): 16 s on 4 vCPUs (AMD EPYC).", "The learned potential PET-MAD, relaxations of the shaken end members, with the choice of their supercell (128 atoms): 62 s on 4 vCPUs (Intel Xeon).", "HSE06 single point with band energies, 4 runs (8 atoms, bands at 5 k-points): from 15 s to 51 s (both of those: 75 k-points) on 16 vCPUs (AMD EPYC), summing to 1.8 min.", "icet and the learned potential PET-MAD, search for a special quasirandom structure, and its relaxation to start DFT from (128 atoms): 52 s on 4 vCPUs (Intel Xeon).", "HSE06 single point with unfolded bands (128 atoms, 1 k-point, bands at 3 k-points): 28 min on 32 vCPUs (AMD EPYC).", "Together these used 17 vCPU-hours.", "Of these, the runs added for a random alloy's supercell (methods run: r²SCAN, a learned potential, HSE06, r²SCAN+SOC) used 17 vCPU-hours.", "A calculation may also rest on runs that weren't added for it.", "Its runs, timed or not, include those on its pure end members."]}}